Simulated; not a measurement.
{"formula": "Ba2AuIn3Al4", "space_group": "P-4m2", "property": "Mössbauer parameters", "of": {"nucleus": "197Au"}, "method": {"name": "r²SCAN", "program": "dft", "known_error": "Those of linear gold(I) were 11 to 38% too small, and those of square-planar gold(III) up to 1.9 mm/s off, most of all where the measured one is near zero."}, "notes": ["Spin–orbit coupling is left out, which can move the gradients at and beside Au and In. In our tests it moved some heavy elements' by next to nothing, and Bi's in Bi₂Se₃ by over half.", "The line was fitted to shifts from −1.47 to +2.45 mm/s, so one outside that range may be further off."], "structure": {"cell": {"a": 4.702, "c": 11.552}, "sites": [["Ba", "2g", 0, 0.5, 0.2458], ["Au", "1a", 0, 0, 0], ["In", "1b", 0.5, 0.5, 0], ["In", "2g", 0, 0.5, 0.6366], ["Al", "1c", 0.5, 0.5, 0.5], ["Al", "1d", 0, 0, 0.5], ["Al", "2g", 0, 0.5, 0.8794]], "relaxed_in": "r²SCAN", "starting_structure": "a calculated one from the Alexandria database"}, "values": {"sites": {"Au": {"isomer_shift_mm_per_s": null, "quadrupole_splitting_mm_per_s": -1.2, "Vzz_1e21_V_per_m2": -11.3, "asymmetry": 0, "Vzz_axis": "along c"}}}, "ground_state": {"method": "r²SCAN", "program": "dft", "energy_above_hull_meV_per_atom": 89, "magnetic_order": "none"}, "notes_on_the_results": {"notes": ["The parameters are for atoms at rest. Velocities are for the γ ray of 77.3 keV. The splitting has the sign of eQVzz, for the ground level's tabulated quadrupole moment Q of +547 mb (Stone, IAEA, INDC(NDS)-0833, 2021).", "At Au the isomer shift comes out as +3.56 mm/s.", "By Löwdin's projections in the DFT code, Au's d orbitals hold 9.62 electrons, and dxy + dx²−y² − (dxz + dyz)/2 − dz² is 0.00, with z along the axis of Vzz. These counts move charge from anions to cations, so they compare only between sites with like neighbours, and to about 0.03 electron. A positive imbalance makes Vzz more positive, but uneven p orbitals, which aren't counted, often outweigh it.", "The isomer shift is against a source in Pt, from the density at the nucleus by a straight line that is fitted to the measured shifts of 12 sites. It misses those by nearly a fifth of their range, so the shift isn't given as a value."]}, "run_times": {"this_property": ["r²SCAN single point with electric field gradients (10 atoms, 1,568 k-points): 1.8 min on 4 vCPUs (Intel Xeon).", "r²SCAN single point with electric field gradients on a coarser k-mesh as a check (10 atoms, 726 k-points): 43 s on 4 vCPUs (Intel Xeon).", "r²SCAN single point (10 atoms, 384 k-points): 29 s on 4 vCPUs (AMD EPYC).", "Together these used 12 vCPU-minutes."]}}